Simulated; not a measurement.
{"formula": "KTlCu2Cl4", "space_group": "I222", "property": "band gap", "method": {"name": "HSE06, without phonons or spin–orbit coupling, but for the values that name the coupling", "program": "dft", "known_error": "In our tests on ten halides of Tl or Pb, HSE06 without spin–orbit coupling missed the measured gap by 0.3 eV on average, either way."}, "notes": ["The change that spin–orbit coupling makes to the gap is from HSE06 made self-consistent with it.", "In our tests on five halides of Tl or Pb, HSE06's gap with the coupling was 0.4 to 1.0 eV narrower than the measured one.", "Coordinates of k are in the reciprocal axes of the conventional cell.", "The remaining notes are on the crystal's structure and ground state.", "r²SCAN binds monovalent Cu in halides too weakly against divalent Cu and the metal, by 0.3 to 0.5 eV for each Cu atom in our tests against measurement. So it makes the real CuCl, CuBr and CuI unstable, and halides with less Cu too stable."], "values": {"band_gap_eV": 3.92, "gap_type": "indirect", "valence_top_at": "zone-boundary point k = (0, 0, 1)", "conduction_bottom_at": "Γ", "least_direct_gap_eV": 4.17, "least_direct_gap_at": "zone-boundary point k = (0, 0, 1)", "band_gap_with_spin_orbit_eV": 3.4, "gap_type_with_spin_orbit": "direct, or nearly so", "least_direct_gap_with_spin_orbit_eV": 3.4}, "structure": {"cell": {"a": 7.388, "b": 7.381, "c": 7.439}, "sites": [["K", "2a", 0, 0, 0], ["Tl", "2c", 0, 0, 0.5], ["Cu", "4j", 0, 0.5, 0.3171], ["Cl", "8k", 0.204, 0.3021, 0.7252]], "relaxed_in": "r²SCAN+rVV10", "starting_structure": "a calculated one from the Alexandria database"}, "ground_state": {"method": "r²SCAN+rVV10", "program": "dft", "energy_above_hull_meV_per_atom": 37, "band_gap_eV": 2.7, "band_gap_with_spin_orbit_eV": 2.35, "magnetic_order": "none"}, "run_times": {"this_property": ["HSE06 single point with band energies, 2 runs (8 atoms): 16 s (45 k-points, bands at 7 k-points) and 16 s (3×3×3 k-mesh, bands at 2 k-points) on 16 vCPUs (Intel Xeon).", "HSE06+SOC single point with band energies (8 atoms, 3×3×3 k-mesh, bands at 2 k-points): 59 s on 16 vCPUs (AMD EPYC).", "Together these used 24 vCPU-minutes."]}}